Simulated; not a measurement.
{"formula": "AgCuZnSnSe4", "space_group": "I-4", "property": "point defect", "of": {"defect": "Se vacancy"}, "method": {"name": "DD-RSH-CAM supercell at one k-point, with the atoms held where r²SCAN+rVV10 left them after a search in PBEsol, and corrected for its size", "program": "VASP 6.6.1, with our DFT code for the band gap and the permittivities, and pydefect 0.10.1 for the correction", "known_error": "Seven anion vacancies' levels were 0.2 eV from measured ones on average."}, "notes": ["Those differ slightly, which adds to the error of any difference between the runs, and can by itself fail a check.", "The remaining notes are on the crystal's structure and ground state.", "r²SCAN+rVV10 puts Cu's and Ag's filled d levels too high, so such a compound's gap is typically 0.6 to 1.1 eV too narrow, and can close."], "caution": "Some of these results are doubtful; see the notes after them.", "values": {"host_band_gap_eV": 1.06, "stable_charges": [0], "further_charges_may_be_stable": true, "transition_levels": []}, "structure": {"cell": {"a": 5.804, "c": 11.531}, "sites": [["Ag", "2a", 0, 0, 0], ["Cu", "2c", 0, 0.5, 0.25], ["Zn", "2b", 0, 0, 0.5], ["Sn", "2d", 0, 0.5, 0.75], ["Se", "8g", 0.2257, 0.2497, 0.3727]], "relaxed_in": "r²SCAN+rVV10", "starting_structure": "a calculated one from the Open Quantum Materials Database"}, "ground_state": {"method": "r²SCAN+rVV10", "program": "our DFT code", "energy_above_hull_meV_per_atom": 21, "magnetic_order": "none"}, "notes_on_the_results": {"notes": ["Charges from +2 to 0 were calculated, in a supercell of 48 atoms whose images lie 10.8 Å apart. There, at one mean-value k-point, away from Γ, VASP relaxed six defect structures with PBEsol, and then, with r²SCAN+rVV10, the best at each charge that the defect held. A relaxation stops, often at its first step in the second functional, once it is predicted to gain under 4 meV more in the first or 8 meV in the second, and that gain is counted. One that runs out of steps may have up to 50 meV left. The size correction (after Kumagai and Oba) uses a static permittivity of 12.4 to 12.9 by axis, from our DFT code's perturbation theory with r²SCAN. That functional gives this crystal a direct gap of only 0.13 eV, so the permittivity is a rough one, from a coarse k-mesh that avoids the points of high symmetry.", "VASP then ran DD-RSH-CAM on one of the defect's structures and on the perfect cell, with the atoms held. Those are the states that were stable in r²SCAN or might become so, and the hybrid hasn't tested any other charge. The valence-band top is the perfect cell's highest level, moved by r²SCAN's step from its k-point to the true top, and the gap of 1.1 eV is DD-RSH-CAM's by our DFT code. These values leave out spin–orbit coupling, which narrows the ground state's gap by 0.04 eV. DD-RSH-CAM's share of exact exchange falls from 100% at short range to 8% at long range, which is the inverse of the crystal's electronic permittivity, and is half way between at 0.4 Å. In our tests DD-RSH-CAM gives Cu₂O its measured gap, but makes those of CuCl, CuBr and CuI 0.5 to 0.8 eV too wide.", "The defect is neutral at every Fermi level, with no level found in the gap. No positive state was found to be stable in the gap. No negative state was found to be stable in the gap.", "Counting from the valence-band top, the study from r²SCAN+rVV10's energies, in HSE06's gap of 0.8 eV, has no level in the gap.", "At a charge of 0, its nearest Cu (at first 2.41 Å away) moves about 0.6 Å outwards, its nearest Zn (at first 2.44 Å away) moves about 0.55 Å outwards, its nearest Sn (at first 2.58 Å away) moves about 0.5 Å inwards, and its nearest Ag (at first 2.61 Å away) moves about 0.65 Å inwards.", "No run was made at a negative charge, since the search stops where PBEsol shows no level of the defect's own for more electrons, so such a state isn't ruled out."]}, "run_times": {"this_property": ["Our DFT code, r²SCAN DFPT permittivity and Born charges with their ground state (8 atoms, 200 k-points, 8×8×8 k-mesh for the density and further k-points of its own for the field's response): 5.2 min on 4 vCPUs (AMD EPYC 9R45).", "Our DFT code, RPA@r²SCAN dielectric matrix at one q-point with its ground state (8 atoms, 4 k-points, 810 empty bands, 150 eV screening cutoff): 19 s on 16 vCPUs (AMD EPYC).", "Our DFT code, DD-RSH-CAM single point (8 atoms, 75 k-points): 72 s on 16 vCPUs (AMD EPYC).", "Our DFT code, DD-RSH-CAM's screened stand-in single point with band energies (8 atoms, 75 k-points, bands at 1 k-point): 82 s on 16 vCPUs (AMD EPYC).", "Our DFT code, r²SCAN single point, 2 runs (8 atoms): 15 s (200 k-points) and 30 s (4×4×4 k-mesh) on 4 vCPUs.", "Our DFT code, r²SCAN single point with band energies, 4 runs (8 atoms): from 11 s (5×5×5 k-mesh, bands at 4 k-points) to 27 s (128 k-points, bands at 97 k-points) on 4 vCPUs (Intel Xeon 6975P-C), summing to 64 s.", "Our DFT code, HSE06 single point with band energies, 2 runs (8 atoms, 75 k-points): 46 s (bands at 3 k-points) and 68 s (bands at 1 k-point) on 16 vCPUs (AMD EPYC).", "Our DFT code, HSE06 single point (8 atoms, 75 k-points): 39 s on 16 vCPUs (AMD EPYC).", "Our DFT code, r²SCAN DFPT permittivity and Born charges with their ground state (8 atoms, 4×4×4 k-mesh): 11 min on 4 vCPUs (Intel Xeon 6975P-C).", "Our DFT code, r²SCAN DFPT Γ-point phonons with their ground state (8 atoms, 4×4×4 k-mesh): 23 min on 4 vCPUs (AMD EPYC 9R45).", "pydefect, finite-size charge corrections, 3 runs: 2 to 3 s each on 4 vCPUs, summing to 8 s.", "Its runs, timed or not, include those on the perfect crystal, and the semilocal search for the defect's structures."]}}